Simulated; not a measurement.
{"formula": "Sr2BiAlTe5", "space_group": "Cmc2_1", "property": "dielectric response", "method": {"name": "r²SCAN perturbation theory for the field, and r²SCAN+rVV10 finite displacements for the vibrations, at 0 K", "program": "dft", "known_error": "In our tests of r²SCAN on salts of Pb or Bi, without spin–orbit coupling, the static permittivity was typically 17% from the measured one and up to 68% (12 crystals), and no electronic permittivity under 10 was compared with a measurement."}, "notes": ["r²SCAN can greatly overstate the polar distortion of a salt of Pb or Bi, and the frequencies and the static permittivity may then be well off.", "The indices and the reflectance, at normal incidence, hold well below the gap and above the vibrations, and the polarisability is by Clausius and Mossotti's relation. A single permittivity is a mean over directions, and the single index and the reflectance follow from the mean electronic permittivity. The principal indices are listed lowest first, and the birefringence is their spread.", "Tensors have x along a and y in the plane of a and b, and a Born tensor is that of the atom at its site's listed position, with a row for each direction of the field. An element's sites are numbered in the structure's order.", "The listed frequencies are harmonic, at Γ and transverse, with each degenerate set given once. Stability away from Γ wasn't calculated.", "The static permittivity is for a cell that keeps its shape, so it leaves out any part from a piezoelectric strain.", "The remaining notes are on the crystal's structure and ground state.", "Without spin–orbit coupling, the gap in r²SCAN+rVV10 of a compound of Pb, Bi or Po can be far wider than the real one, as it is in PbTe and Bi₂Te₃.", "With spin–orbit coupling a gap in r²SCAN+rVV10 is usually too narrow, so it needn't be nearer the real one than the gap without."], "caution": "Some of these results are doubtful; see the notes after them.", "structure": {"cell": {"a": 4.393, "b": 19.817, "c": 13.879}, "sites": [["Sr", "4a", 0, 0.1132, 0], ["Sr", "4a", 0, 0.1248, 0.356], ["Bi", "4a", 0, 0.2058, 0.6531], ["Al", "4a", 0, 0.4417, 0.2587], ["Te", "4a", 0, 0.0371, 0.6514], ["Te", "4a", 0, 0.2856, 0.9996], ["Te", "4a", 0, 0.3151, 0.3192], ["Te", "4a", 0, 0.3555, 0.6765], ["Te", "4a", 0, 0.4943, 0.9198]], "relaxed_in": "r²SCAN+rVV10", "starting_structure": "a calculated one from the Alexandria database"}, "values": {"static_permittivity": 24.0, "electronic_permittivity": 9.23, "ionic_permittivity": 14.8, "refractive_index": 3.04, "principal_refractive_indices": [2.938, 2.993, 3.177], "birefringence": 0.239, "reflectance_below_the_gap": 0.255, "electronic_polarisability_Å3_per_formula_unit": 52.8, "static_permittivity_tensor": [[28.8, 0, 0], [0, 21.4, 0], [0, 0, 21.8]], "electronic_permittivity_tensor": [[10.1, 0, 0], [0, 8.96, 0], [0, 0, 8.63]], "born_charges_e": [{"site": "Sr1", "mean": 2.84, "tensor": [[2.55, 0, 0], [0, 2.84, 0.14], [0, 0.13, 3.14]]}, {"site": "Sr2", "mean": 2.82, "tensor": [[2.71, 0, 0], [0, 2.88, -0.42], [0, 0.34, 2.89]]}, {"site": "Bi", "mean": 4.75, "tensor": [[6.32, 0, 0], [0, 4.35, -0.19], [0, -0.25, 3.58]]}, {"site": "Al", "mean": 2.29, "tensor": [[2.57, 0, 0], [0, 2.5, 0.45], [0, 0.56, 1.79]]}, {"site": "Te1", "mean": -2.32, "tensor": [[-2.51, 0, 0], [0, -3.15, 0.03], [0, -0.18, -1.31]]}, {"site": "Te2", "mean": -2.76, "tensor": [[-4.23, 0, 0], [0, -1.24, 0.17], [0, 0.6, -2.79]]}, {"site": "Te3", "mean": -3.07, "tensor": [[-3.77, 0, 0], [0, -2.35, -0.32], [0, -0.5, -3.1]]}, {"site": "Te4", "mean": -2.43, "tensor": [[-1.83, 0, 0], [0, -3.28, -0.27], [0, -0.04, -2.18]]}, {"site": "Te5", "mean": -2.12, "tensor": [[-1.8, 0, 0], [0, -2.54, 0.04], [0, 0.29, -2.03]]}], "infrared_active_frequencies_cm-1": [20, 35, 39, 45, 46, 50, 53, 53, 57, 65, 66, 68, 70, 75, 82, 84, 85, 86, 90, 96, 97, 102, 104, 108, 110, 114, 118, 119, 119, 121, 122, 127, 128, 129, 136, 136, 139, 252, 287, 294, 347, 353], "permittivity_that_each_adds": [0.97, 0.0, 0.11, 1.49, 0.04, 1.5, 0.0, 0.02, 0.82, 3.94, 0.17, 0.06, 0.39, 0.1, 0.05, 0.13, 0.23, 0.14, 0.09, 0.27, 0.0, 0.22, 0.38, 0.04, 0.55, 0.34, 0.0, 1.01, 0.59, 0.39, 0.12, 0.01, 0.02, 0.0, 0.01, 0.03, 0.02, 0.26, 0.17, 0.0, 0.07, 0.01], "other_optical_frequencies_cm-1": [38, 53, 55, 64, 74, 100, 107, 116, 249], "highest_polar_longitudinal_frequency_cm-1": 354}, "ground_state": {"method": "r²SCAN+rVV10", "program": "dft", "energy_above_hull_meV_per_atom": 17, "magnetic_order": "none"}, "notes_on_the_results": {"notes": ["Of the 14.8 that the ions add to the mean permittivity, 3.94 comes from the vibration at 65 cm⁻¹ (kinetic energy 58% Te and 40% Bi), 1.50 from that at 50 cm⁻¹ (66% Te and 30% Sr) and 1.49 from that at 45 cm⁻¹ (69% Te and 24% Sr). The lowest vibration that adds 0.1 or more is at 20 cm⁻¹ (67% Te, 21% Bi and 10% Sr), and adds 0.97. The polar vibrations' mean frequency, weighted by what each adds and taken over inverse squares, is 51 cm⁻¹.", "The lowest optical vibration's kinetic energy is 67% Te, 21% Bi and 10% Sr, and the highest one's 89% Al and 11% Te.", "The lowest vibration at Γ, at 20 cm⁻¹, is too near zero to tell whether the crystal would distort."]}, "run_times": {"this_property": ["r²SCAN+rVV10 finite-difference Γ-point phonons with their ground state (18 atoms, 24 k-points): 2.5 min on 16 vCPUs (AMD EPYC).", "r²SCAN DFPT permittivity and Born charges with their ground state (18 atoms, 24 k-points, 162-point k-mesh for the density and further k-points of its own for the field's response): 1.9 min on 16 vCPUs (AMD EPYC).", "Together these used 71 vCPU-minutes."]}}